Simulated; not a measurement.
{"formula": "C12H17ClN2OS", "space_group": "P-1", "property": "band gap", "method": {"name": "HSE06, without phonons or spin–orbit coupling, but for the values that name the coupling", "program": "dft", "known_error": "In our tests on crystals of molecules or rare-gas atoms, HSE06's gap was 2 to 4.6 eV narrower than our G₀W₀'s and 3.8 narrower than one measured band gap, though 0.3 above one edge of absorption."}, "notes": ["HSE06's band edges were sought on its k-mesh, at points where the ground state's bands lie at or near their edges, and where its own levels pointed to a narrower gap. So a place that symmetry doesn't fix is usually taken from those bands, and is only rough.", "Coordinates of k are in the reciprocal axes of the conventional cell."], "values": {"band_gap_eV": 4.47, "gap_type": "indirect", "valence_top_at": "near k = (−0.27, 0.35, 0.29)", "conduction_bottom_at": "zone-boundary point k = (0, 0.5, 0)", "least_direct_gap_eV": 4.51, "least_direct_gap_at": "zone-boundary point k = (0, 0.5, 0)", "band_gap_with_spin_orbit_eV": 4.47}, "structure": {"cell": {"a": 6.782, "b": 7.869, "c": 12.895, "alpha": 73.83, "beta": 85.57, "gamma": 71.75}, "sites": [["C", "2i", 0.1004, 0.2373, 0.4629], ["C", "2i", 0.0936, 0.4654, 0.7105], ["C", "2i", 0.2315, 0.9579, 0.7497], ["C", "2i", 0.2789, 0.3072, 0.4117], ["C", "2i", 0.2512, 0.0944, 0.0485], ["C", "2i", 0.2444, 0.0047, 0.8534], ["C", "2i", 0.2424, 0.1828, 0.8544], ["C", "2i", 0.2464, 0.229, 0.9514], ["C", "2i", 0.2548, 0.8723, 0.9515], ["C", "2i", 0.2587, 0.9159, 0.0484], ["C", "2i", 0.2724, 0.348, 0.2898], ["C", "2i", 0.2555, 0.4167, 0.9512], ["H", "2i", 0.0846, 0.2336, 0.5481], ["H", "2i", 0.1199, 0.6155, 0.1887], ["H", "2i", 0.1204, 0.099, 0.454], ["H", "2i", 0.0795, 0.0345, 0.7108], ["H", "2i", 0.1167, 0.5277, 0.9145], ["H", "2i", 0.278, 0.4319, 0.4337], ["H", "2i", 0.2569, 0.1261, 0.1246], ["H", "2i", 0.2581, 0.7332, 0.9534], ["H", "2i", 0.282, 0.8184, 0.2065], ["H", "2i", 0.2708, 0.2244, 0.2669], ["H", "2i", 0.2498, 0.8104, 0.7646], ["H", "2i", 0.2709, 0.4236, 0.0335], ["H", "2i", 0.3501, -0.0075, 0.6927], ["H", "2i", 0.4074, 0.3881, 0.2536], ["H", "2i", 0.4236, 0.1995, 0.4434], ["H", "2i", 0.3894, 0.445, 0.9051], ["H", "2i", 0.3822, 0.2842, 0.708], ["O", "2i", 0.2722, 0.778, 0.1407], ["N", "2i", 0.0912, 0.5046, 0.2443], ["N", "2i", 0.2502, 0.315, 0.7537], ["S", "2i", 0.155, 0.6154, 0.5954], ["Cl", "2i", 0.3225, 0.8348, 0.3544]], "relaxed_in": "r²SCAN+rVV10", "starting_structure": "a measured one from the Crystallography Open Database"}, "ground_state": {"method": "r²SCAN+rVV10", "program": "dft", "energy_above_hull_meV_per_atom": 142, "band_gap_eV": 3.66, "magnetic_order": "none"}, "notes_on_the_results": {"notes": ["Spin–orbit coupling doesn't change the gap in r²SCAN on this structure, and so is taken not to change HSE06's."]}, "run_times": {"this_property": ["HSE06 single point with band energies (68 atoms, 12 k-points, bands at 7 k-points): 18 s on 32 vCPUs (AMD EPYC).", "r²SCAN single point, 2 runs (68 atoms): 12 s (18 k-points) and 17 s (90 k-points) on 16 vCPUs.", "r²SCAN single point with band energies, 2 runs (68 atoms, 18 k-points): 24 s (bands at 38 k-points) and 42 s (bands at 95 k-points) on 16 vCPUs (Intel Xeon).", "r²SCAN+SOC single point with band energies (68 atoms, 18 k-points, with a search for the band edges over many further k-points): 39 s on 16 vCPUs (Intel Xeon).", "Together these used 45 vCPU-minutes.", "Of these, the runs added for a study of the band edges with spin–orbit coupling (methods run: r²SCAN, r²SCAN+SOC) used 36 vCPU-minutes.", "A calculation may also rest on runs that weren't added for it."]}}